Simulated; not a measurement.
{"formula": "CaFeGe2O6", "space_group": "C2/c", "property": "effective masses", "method": {"name": "r²SCAN+U without spin–orbit coupling or phonons, as the bare bands' conductivity masses, averaged over each edge's carriers at 300 K", "program": "The DFT code and BoltzTraP2 26.3.1"}, "notes": ["A carrier's mass is the harmonic mean over directions.", "The distance to the next band is the least at one k-point, among the states within 0.1 eV of the edge.", "The moments are held in their order, which a real crystal may have lost at 300 K. Another order, even of nearly the same energy, can halve or double a heavy mass.", "Values are capped at 50 mₑ. A heavier mass is only rough, and the interpolation's noise can make it far too light.", "These masses can depend strongly on the U, and with the same U two codes differed by a quarter in one of our tests. Real carriers in such a crystal may hop as small polarons, which are left out.", "The remaining notes are on the crystal's structure and ground state.", "In our tests on oxides, the gap in r²SCAN with a U missed measured ones by 0.5 eV on average, and was about as often too wide as too narrow.", "r²SCAN+U can choose the wrong magnetic order, or give one to a crystal that really has none."], "caution": "Some of these results are doubtful; see the notes after them.", "values": {"electron_mass_mₑ": 0.41, "electron_masses_by_direction_mₑ": {"at 7° from c": 0.38, "at 7° from the normal to the bc plane": 0.42, "along b": 0.44}, "electron_density_of_states_mass_mₑ": 0.41, "effective_density_of_conduction_states_at_300_K_per_cm3": 6.5e+18, "distance_to_the_next_conduction_band_of_its_spin_eV": 1.43, "hole_mass_mₑ": 26, "hole_masses_by_direction_mₑ": {"along c": 8.9, "along b": "over 50", "normal to the bc plane": "over 50"}, "hole_density_of_states_mass_mₑ": 13, "effective_density_of_valence_states_at_300_K_per_cm3": 1.2e+21, "distance_to_the_next_valence_band_of_its_spin_eV": 0.03}, "structure": {"cell": {"a": 10.187, "b": 9.055, "c": 5.433, "beta": 103.82}, "sites": [["Ca", "4e", 0, 0.1948, 0.25], ["Fe", "4e", 0, 0.588, 0.25], ["Ge", "8f", 0.2139, 0.0985, 0.7713], ["O", "8f", 0.1116, 0.4053, 0.142], ["O", "8f", 0.1324, 0.2581, 0.6521], ["O", "8f", 0.1427, 0.0332, 0.0232]], "relaxed_in": "r²SCAN+U (U = 2.5 eV on Fe)", "starting_structure": "a calculated one from the Materials Project"}, "ground_state": {"method": "r²SCAN+U", "program": "dft", "energy_above_hull_meV_per_atom": 6, "magnetic_order": "antiferromagnetic"}, "notes_on_the_results": {"notes": ["Holes: 8.89 mₑ along c, 500 along b and 690 normal to the bc plane, with a harmonic mean of 25.9. Their density-of-states mass, with all bands and valleys, is 12.9 mₑ. At the edge's own wavevector, the next band of its spin lies 0.22 eV lower. Among the states within 0.1 eV of the edge, that vertical distance falls to about 0.03 eV.", "The magnetic cell is twice as large as the crystal's primitive cell. That folds the bands, so the next band can be the same one, brought from another wavevector.", "The remaining notes are on the crystal's structure and ground state.", "The crystal's relaxation began in space group P-1 with 20 atoms in the primitive cell, and ended within 0.03 Å of the higher symmetry of space group C2/c."], "on_the_method": {"known_error": "We have no test on magnets or on bands as narrow as its holes', whose masses depend strongly on the functional and the U, and whose real carriers often hop as small polarons."}}, "run_times": {"this_property": ["r²SCAN+U single point with band energies, 6 runs (40 atoms, 96 k-points, spin-polarised): from 55 s (bands at 7 k-points) to 5.5 min (bands at 320 k-points) on 16 vCPUs (AMD EPYC), summing to 15 min.", "BoltzTraP2, band interpolation and Boltzmann transport (40 atoms, 6 bands, 420 irreducible k-points): 17 s on 4 vCPUs (AMD EPYC).", "Together these used 3.9 vCPU-hours."]}}